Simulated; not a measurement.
{"material": "Ce(001) on TiN(001) (rock salt structure)", "family": "metal films on conducting carbides and nitrides", "design": {"metal": "Ce(001)", "substrate": "TiN(001)"}, "interface": "Ce(001) on TiN(001) (rock salt structure)", "metal_structure": "fcc", "model": "A clean film on a clean face, at 0 K. It is strained to a common cell with at least six of its atoms to a layer, and never to a smaller one or a multiple of that, even where the two lattices match, so it usually meets the face at many different sites. The work of adhesion is the work to part them, or twice the metal's surface energy if that is less. The contact angle follows from it by the Young–Dupré equation.", "method": "r²SCAN+rVV10 with PAW at 450 eV, in the DFT code. The learned potential PET-MAD searched for the face's reconstruction and the film's placing, and DFT relaxed the lowest that it found, with the ceramic's lower half held and the film's outer layers rigid. There is no dipole correction. Each material's crystal and surface energy, and an insulator's band edges, were calculated once beforehand, and aren't among this design's timed runs.", "check_against_measurements": {"summary": "The work of adhesion was compared with published wetting, mostly read at second hand (Samsonov 1980, Xiao 1996, Nicholas 1998, Frage 2002, and others). Nearly all is of liquid drops, whose works were divided by 0.78, the median ratio of the liquids' measured tensions to the calculated surface energies. Only six pairs on these crystals were scored, too few for a verdict. Changes between Ag, Cu, Co and Ni on TiN were 0.89 J/m² off, against 1.68 for predicting none. The one change of substrate was 2.7 J/m² off, against a single doubtful angle for Co on ZrN, so the least change is supported only for a change of metal. On TiN and TiC, Ag, Cu, Co and Sn came out 0.5 to 1.2 J/m² too high. Pairs that reacted in the laboratory or were disputed were left out, though some are allowed here, such as Co on TiC. The angle was not scored, and the height is unchecked. Those six are all on the rock salt structure. Two that were found later, Cu on Mo₂C and Ag on Ti₂SnC, were missed by 0.1 and 0.2 J/m². The second was calculated to wet fully, so its value is just twice silver's surface energy. The other structures are unchecked, as are films of Sb, Bi and compounds.", "properties": {"work of adhesion": {"bar": "missed, with an error in a change of 1.30 J/m² where at most 0.45 was allowed, on 4 independent changes where 8 were needed", "least_change_taken_as_resolved": "1.5 J/m²"}}}, "known_limit": "The work to part is the strained film's, while the metal's surface energy is the unstrained one. The contact angle, the cap on the work of adhesion and any interface energy therefore mix the two, and may be biased where the strain changes the film's area by over 5%, as it does in this cell. The size of that bias wasn't calculated.", "caution": "Some of these results are doubtful; see the notes after them.", "work_of_adhesion_J_per_m2": 2.12, "work_to_part_J_per_m2": 2.12, "work_to_part_before_sides_relax_J_per_m2": 2.66, "work_to_part_by_PET_MAD_J_per_m2": 1.75, "given_back_as_sides_relax_J_per_m2": {"film": 0.46, "ceramic": 0.08}, "contact_angle_degrees": 63, "metal_surface_energy_J_per_m2": 1.46, "ceramic_surface_energy_mean_of_both_faces_J_per_m2": 1.86, "first_layer_above_highest_ceramic_atom_angstrom": 2.51, "first_layer_to_nearest_ceramic_atom": {"Ce–Ti": {"least_angstrom": 3.1, "mean_angstrom": 3.23, "film_atoms": 8, "film_atoms_near_the_least": 8, "near_means_within_angstrom": 0.35}, "Ce–N": {"least_angstrom": 2.51, "mean_angstrom": 2.55, "film_atoms": 8, "film_atoms_near_the_least": 8, "near_means_within_angstrom": 0.35}}, "in_the_top_angstrom_of_a_cell_of_the_bare_face": "1 N and 1 Ti", "area_angstrom2": 80.3, "film_principal_strains": [-0.0301, -0.0301], "angle_as_laid_between_film_shortest_in_plane_bond_and_face_shortest_repeat_degrees": 45.0, "k_mesh": [3, 3, 1], "structure_relaxed_by_PET_MAD": {"cell_angstrom": [[8.963, 0.0, 0.0], [0.0, 8.963, 0.0], [0.0, 0.0, 27.354]], "elements": ["Ti", "Ti", "Ti", "Ti", "Ti", "Ti", "Ti", "Ti", "Ti", "N", "N", "N", "N", "N", "N", "N", "N", "N", "Ti", "Ti", "Ti", "Ti", "Ti", "Ti", "Ti", "Ti", "Ti", "N", "N", "N", "N", "N", "N", "N", "N", "N", "Ti", "Ti", "Ti", "Ti", "Ti", "Ti", "Ti", "Ti", "Ti", "N", "N", "N", "N", "N", "N", "N", "N", "N", "Ti", "Ti", "Ti", "Ti", "Ti", "Ti", "Ti", "Ti", "Ti", "N", "N", "N", "N", "N", "N", "N", "N", "N", "Ce", "Ce", "Ce", "Ce", "Ce", "Ce", "Ce", "Ce", "Ce", "Ce", "Ce", "Ce", "Ce", "Ce", "Ce", "Ce", "Ce", "Ce", "Ce", "Ce", "Ce", "Ce", "Ce", "Ce", "Ce", "Ce", "Ce", "Ce", "Ce", "Ce", "Ce", "Ce"], "positions_angstrom": [[1.494, 1.493, 5.66], [1.494, 4.481, 5.66], [1.494, 7.469, 5.66], [4.481, 1.493, 5.66], [4.481, 4.481, 5.66], [4.481, 7.469, 5.66], [7.469, 1.493, 5.66], [7.469, 4.481, 5.66], [7.469, 7.469, 5.66], [8.963, 2.987, 5.5], [8.963, 5.975, 5.5], [8.963, 8.963, 5.5], [2.987, 2.987, 5.5], [2.987, 5.975, 5.5], [2.987, 8.963, 5.5], [5.975, 2.987, 5.5], [5.975, 5.975, 5.5], [5.975, 8.963, 5.5], [0.0, 0.0, 7.657], [0.0, 2.988, 7.657], [0.0, 5.975, 7.657], [2.988, 0.0, 7.657], [2.988, 2.988, 7.657], [2.988, 5.975, 7.657], [5.975, 0.0, 7.657], [5.975, 2.988, 7.657], [5.975, 5.975, 7.657], [1.494, 1.494, 7.657], [1.494, 4.481, 7.657], [1.494, 7.469, 7.657], [4.481, 1.494, 7.657], [4.481, 4.481, 7.657], [4.481, 7.469, 7.657], [7.469, 1.494, 7.657], [7.469, 4.481, 7.657], [7.469, 7.469, 7.657], [1.493, 1.498, 9.775], [1.496, 4.488, 9.786], [1.496, 7.468, 9.784], [4.476, 1.499, 9.778], [4.477, 4.487, 9.783], [4.479, 7.47, 9.779], [7.47, 1.499, 9.74], [7.47, 4.486, 9.777], [7.471, 7.467, 9.778], [0.005, 2.993, 9.771], [0.004, 5.976, 9.8], [0.005, -0.002, 9.772], [2.987, 2.992, 9.797], [2.99, 5.977, 9.789], [2.988, 0.0, 9.787], [5.973, 2.992, 9.771], [5.976, 5.976, 9.786], [5.975, -0.001, 9.766], [8.949, 8.968, 11.804], [8.954, 2.981, 11.804], [8.96, 5.97, 11.858], [2.976, 8.992, 11.841], [2.978, 2.982, 11.854], [2.982, 5.972, 11.846], [6.005, 8.992, 11.794], [5.982, 2.973, 11.802], [6.006, 5.969, 11.84], [1.473, 1.498, 11.942], [1.493, 4.48, 11.967], [1.494, 7.473, 11.949], [4.492, 1.499, 11.952], [4.485, 4.483, 11.94], [4.489, 7.478, 11.907], [7.474, 1.499, 11.944], [7.474, 4.463, 11.948], [7.475, 7.481, 11.953], [10.002, 10.414, 14.52], [7.392, 7.657, 14.516], [10.512, 16.55, 14.482], [7.406, 13.044, 14.526], [4.644, 10.388, 14.503], [13.516, 7.536, 14.342], [4.591, 13.498, 14.456], [10.416, 13.357, 14.551], [11.87, 10.387, 16.555], [9.513, 8.03, 16.94], [11.865, 14.871, 17.052], [9.479, 12.514, 16.962], [7.337, 10.335, 17.337], [4.898, 7.917, 16.937], [7.385, 14.868, 16.56], [4.954, 12.557, 16.93], [9.523, 10.3, 19.544], [7.282, 8.059, 19.544], [9.523, 14.781, 19.544], [7.282, 12.541, 19.544], [5.042, 10.3, 19.544], [11.764, 8.059, 19.544], [5.042, 14.781, 19.544], [11.764, 12.541, 19.544], [11.764, 10.3, 21.854], [9.523, 8.059, 21.854], [11.764, 14.781, 21.854], [9.523, 12.541, 21.854], [7.282, 10.3, 21.854], [5.042, 8.059, 21.854], [7.282, 14.781, 21.854], [5.042, 12.541, 21.854]]}, "structure_relaxed_by_DFT": {"cell_angstrom": [[8.963, 0.0, 0.0], [0.0, 8.963, 0.0], [0.0, 0.0, 27.354]], "elements": ["Ti", "Ti", "Ti", "Ti", "Ti", "Ti", "Ti", "Ti", "Ti", "N", "N", "N", "N", "N", "N", "N", "N", "N", "Ti", "Ti", "Ti", "Ti", "Ti", "Ti", "Ti", "Ti", "Ti", "N", "N", "N", "N", "N", "N", "N", "N", "N", "Ti", "Ti", "Ti", "Ti", "Ti", "Ti", "Ti", "Ti", "Ti", "N", "N", "N", "N", "N", "N", "N", "N", "N", "Ti", "Ti", "Ti", "Ti", "Ti", "Ti", "Ti", "Ti", "Ti", "N", "N", "N", "N", "N", "N", "N", "N", "N", "Ce", "Ce", "Ce", "Ce", "Ce", "Ce", "Ce", "Ce", "Ce", "Ce", "Ce", "Ce", "Ce", "Ce", "Ce", "Ce", "Ce", "Ce", "Ce", "Ce", "Ce", "Ce", "Ce", "Ce", "Ce", "Ce", "Ce", "Ce", "Ce", "Ce", "Ce", "Ce"], "positions_angstrom": [[1.494, 1.493, 5.66], [1.494, 4.481, 5.66], [1.494, 7.469, 5.66], [4.481, 1.493, 5.66], [4.481, 4.481, 5.66], [4.481, 7.469, 5.66], [7.469, 1.493, 5.66], [7.469, 4.481, 5.66], [7.469, 7.469, 5.66], [8.963, 2.987, 5.5], [8.963, 5.975, 5.5], [8.963, 8.963, 5.5], [2.987, 2.987, 5.5], [2.987, 5.975, 5.5], [2.987, 8.963, 5.5], [5.975, 2.987, 5.5], [5.975, 5.975, 5.5], [5.975, 8.963, 5.5], [0.0, 0.0, 7.657], [0.0, 2.988, 7.657], [0.0, 5.975, 7.657], [2.988, 0.0, 7.657], [2.988, 2.988, 7.657], [2.988, 5.975, 7.657], [5.975, 0.0, 7.657], [5.975, 2.988, 7.657], [5.975, 5.975, 7.657], [1.494, 1.494, 7.657], [1.494, 4.481, 7.657], [1.494, 7.469, 7.657], [4.481, 1.494, 7.657], [4.481, 4.481, 7.657], [4.481, 7.469, 7.657], [7.469, 1.494, 7.657], [7.469, 4.481, 7.657], [7.469, 7.469, 7.657], [1.496, 1.493, 9.767], [1.503, 4.486, 9.778], [1.5, 7.462, 9.777], [4.48, 1.493, 9.776], [4.478, 4.486, 9.776], [4.481, 7.467, 9.776], [7.474, 1.495, 9.738], [7.467, 4.485, 9.777], [7.471, 7.463, 9.778], [0.003, 2.991, 9.765], [0.003, 5.974, 9.803], [0.003, -0.004, 9.769], [2.989, 2.988, 9.79], [2.99, 5.976, 9.799], [2.989, -0.002, 9.785], [5.975, 2.99, 9.776], [5.977, 5.975, 9.786], [5.976, -0.002, 9.776], [8.954, 8.946, 11.795], [8.955, 2.997, 11.79], [8.969, 5.965, 11.857], [2.973, 8.979, 11.831], [2.984, 2.974, 11.839], [2.983, 5.976, 11.856], [6.006, 8.995, 11.805], [5.977, 2.964, 11.806], [5.999, 5.973, 11.835], [1.471, 1.494, 11.899], [1.5, 4.475, 11.934], [1.501, 7.468, 11.929], [4.488, 1.492, 11.931], [4.488, 4.486, 11.901], [4.49, 7.474, 11.889], [7.486, 1.497, 11.936], [7.47, 4.466, 11.913], [7.472, 7.475, 11.924], [9.736, 10.433, 14.396], [7.355, 7.631, 14.452], [10.597, 16.66, 14.491], [7.314, 13.072, 14.431], [4.49, 10.352, 14.449], [13.542, 7.564, 14.397], [4.6, 13.546, 14.427], [10.582, 13.145, 14.504], [12.054, 10.444, 16.779], [9.442, 8.186, 17.009], [11.65, 14.828, 17.298], [9.376, 12.469, 16.968], [7.139, 10.325, 17.029], [4.762, 7.87, 17.098], [7.588, 14.912, 16.65], [4.817, 12.76, 17.098], [9.365, 10.345, 19.497], [7.124, 8.105, 19.497], [9.365, 14.827, 19.497], [7.124, 12.586, 19.497], [4.884, 10.345, 19.497], [11.606, 8.105, 19.497], [4.884, 14.827, 19.497], [11.606, 12.586, 19.497], [11.606, 10.345, 21.808], [9.365, 8.105, 21.808], [11.606, 14.827, 21.808], [9.365, 12.586, 21.808], [7.124, 10.345, 21.808], [4.884, 8.105, 21.808], [7.124, 14.827, 21.808], [4.884, 12.586, 21.808]]}, "notes_on_the_results": {"warnings": ["The first layer's atoms have moved sideways against one another by 1.2 Å in rms, so that layer has turned or rearranged under the rest of the film, and the results are for that structure. In PET-MAD this placing takes 1.75 J/m² to part, against a median of 1.75 for all 16.", "Relaxed from where they part, the two sides would give 2.42 J/m². The work to part is less, since a side lies lower when it's relaxed as it was first made."]}, "run_times": ["search of a film's placings with PET-MAD (104 atoms): 80 s on 16 vCPUs (Intel Xeon).", "r²SCAN+rVV10 relaxation of a slab, 7 runs (32 to 104 atoms): 1,413 to 6,423 s each on 16 vCPUs (AMD EPYC, Intel Xeon).", "r²SCAN+rVV10 relaxation of a slab, 2 runs (72 atoms): 81 to 242 s each on 16 vCPUs (AMD EPYC, Intel Xeon)."]}